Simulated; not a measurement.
{"formula": "MnIn2O4", "space_group": "Fd-3m", "property": "relaxed structure and formation energy", "method": {"name": "r²SCAN+U (U = 1.7 eV on Mn)", "program": "dft", "known_error": "On oxides and halides with a U in our tests, it missed measured formation enthalpies by 0.03 eV per atom and volumes by 1% on average. Its competing phases and elements may have used one too. Put on one zero, their energies agreed within 0.13 meV per atom in nine of ten, but about one magnetic run in fifty ended in another state."}, "notes": ["A learned potential took the relaxation's first steps, and DFT finished it. No distortion of lower symmetry was looked for, except any that an order of spins or orbitals brings, so the crystal may be unstable against one.", "The hull is built from a list of measured and predicted phases of these elements, in the same method. Most of those were relaxed by a learned potential and then loosely by DFT, which in a few left the potential's cell as it was.", "The energies of the metals with a U, and of O₂, F₂ and Cl₂, each have a shift that is fitted to measured formation enthalpies.", "The formation energy is relative to Mn's fitted energy, tetragonal In and O₂'s fitted energy.", "Our list of phases has no other structure of this formula, so none was compared.", "The relaxed crystal is itself among the listed phases, one from the Materials Project.", "In our tests on oxides of divalent Mn or Ni, the gap in r²SCAN with a U was mostly too narrow, by up to 1.8 eV.", "r²SCAN+U can choose the wrong magnetic order, or give one to a crystal that really has none."], "values": {"formation_energy_eV_per_atom": -1.954, "energy_above_hull_meV_per_atom": 0, "band_gap_eV": 1.51, "gap_is_direct": true, "least_direct_gap_eV": 1.51, "density_g_per_cm3": 6.25, "volume_Å3_per_atom": 13.23, "magnetic_order": "antiferromagnetic", "kind_of_order_is_decided_in_this_method": true, "net_moment_μB_per_formula_unit": 0.0, "dimensions_of_bonding": 3, "is_polar": false, "nearest_neighbours_Å": {"Mn–O": 2.1, "In–O": 2.18}, "neighbours": {"Mn": "4 O at 2.10 Å [MnO₄ tetrahedron]", "In": "6 O at 2.18 Å [InO₆ octahedron, angles 86 to 94°]", "O": "1 Mn at 2.10 Å and 3 In at 2.18 Å"}, "shortest_distances_of_other_pairs_Å": {"In–In": 3.2, "Mn–In": 3.75, "Mn–Mn": 3.92}, "lowest_mixture_of_other_formulas": [{"formula": "In2O3", "space_group": "Ia-3", "share_of_atoms": 0.714, "formation_energy_eV_per_atom": -1.94, "structure_is_from": "the Materials Project"}, {"formula": "MnO", "space_group": "Fm-3m", "share_of_atoms": 0.286, "formation_energy_eV_per_atom": -1.97, "structure_is_from": "the Materials Project"}], "energy_above_that_mixture_meV_per_atom": -6}, "structure": {"origin_choice": 2, "cell": {"a": 9.049}, "sites": [["Mn", "8a", 0.125, 0.125, 0.125], ["In", "16d", 0.5, 0.5, 0.5], ["O", "32e", 0.2589, 0.2589, 0.2589]], "relaxed_in": "r²SCAN+U (U = 1.7 eV on Mn)", "before_relaxation": {"source": "a calculated one from the Open Quantum Materials Database", "space_group": "Fd-3m", "origin_choice": 2, "cell": {"a": 9.088}, "sites": [["Mn", "8a", 0.125, 0.125, 0.125], ["In", "16d", 0.5, 0.5, 0.5], ["O", "32e", 0.2582, 0.2582, 0.2582]]}}, "notes_on_the_results": {"notes": ["Through its 4 O, Mn shares corners with 12 In. Through its 6 O, In shares edges with 6 In, and corners with 6 Mn.", "Occupations of the d shells' natural orbitals, out of 1 for each spin, with U = 1.7 eV on Mn: Mn, majority 1.00 × 2, 0.99 × 3 and minority 0.06 × 3, 0.03 × 2.", "The band gap is direct, at Γ. The valence bands are as high at a point near k = (0.29, 0.29, 0), to within 0.01 eV. Here k is in the reciprocal axes of the conventional cell."]}, "run_times": {"relaxation_and_ground_state": ["The learned potential PET-OMat, first guess at the structure, which DFT may not use (14 atoms): 9 s on 4 vCPUs (AMD EPYC).", "r²SCAN+U single point, 9 runs (spin-polarised): from 6 s (14 atoms, 3×3×3 k-mesh, light settings) to 29 s (28 atoms, 32 k-points, light settings) on 4 vCPUs (AMD EPYC), summing to 2.1 min.", "r²SCAN+U relaxation (14 atoms, 4×4×4 k-mesh, spin-polarised, 5 steps): 11 s on 4 vCPUs (AMD EPYC).", "r²SCAN+U single point with band energies (14 atoms, 6×6×6 k-mesh, bands at 33 k-points, spin-polarised): 11 s on 16 vCPUs (AMD EPYC).", "r²SCAN+U single point with band energies (14 atoms, 6×6×6 k-mesh, bands at 9 k-points, spin-polarised): 21 s on 4 vCPUs (AMD EPYC).", "Together these used 14 vCPU-minutes."]}}